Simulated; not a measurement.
{"formula": "Ba2CuHfSe5", "space_group": "Cmc2_1", "property": "electric field gradients and quadrupole couplings", "method": {"name": "r²SCAN+rVV10", "program": "dft", "known_error": "In our tests on 74 crystals, 83 quadrupole couplings of various elements lay typically 10% from the measured ones, and within 25% four times in five, though small ones can be far off."}, "notes": ["The gradients are for atoms at rest. Vzz is the tensor's principal value of largest size. A coupling is the size of eQVzz/h, for the isotope's tabulated quadrupole moment Q (Stone, IAEA, INDC(NDS)-0833, 2021). A site's number counts its element's sites in the structure's order.", "Spin–orbit coupling is left out, which can move the gradients at and beside Hf. In our tests it moved some heavy elements' by next to nothing, and Bi's in Bi₂Se₃ by over half."], "caution": "Some of these results are doubtful; see the notes after them.", "values": {"sites": {"Ba1": {"Vzz_1e21_V_per_m2": -7.45, "asymmetry": 0.69, "isotope": "137Ba", "quadrupole_coupling_size_MHz": 42.5, "highest_NQR_line_MHz": 22.9}, "Ba2": {"Vzz_1e21_V_per_m2": 5.55, "asymmetry": 0.59, "isotope": "137Ba", "quadrupole_coupling_size_MHz": 31.6, "highest_NQR_line_MHz": 16.7}, "Cu": {"Vzz_1e21_V_per_m2": -2.99, "asymmetry": 0.56, "Vzz_axis": "towards a neighbouring Se", "isotope": "63Cu", "quadrupole_coupling_size_MHz": 15.9, "highest_NQR_line_MHz": 8.36}, "Hf": {"Vzz_1e21_V_per_m2": -14.7, "asymmetry": 0.38, "isotope": "177Hf", "quadrupole_coupling_size_MHz": 1197, "highest_NQR_line_MHz": 253}, "Se1": {"Vzz_1e21_V_per_m2": -12.1, "asymmetry": 0.04}, "Se2": {"Vzz_1e21_V_per_m2": -8.98, "asymmetry": 0.85}, "Se3": {"Vzz_1e21_V_per_m2": -5.77, "asymmetry": 0.49}, "Se4": {"Vzz_1e21_V_per_m2": 3.61, "asymmetry": 0.88}, "Se5": {"Vzz_1e21_V_per_m2": 16.7, "asymmetry": 0.39}}}, "structure": {"cell": {"a": 4.067, "b": 18.42, "c": 12.963}, "sites": [["Ba", "4a", 0, 0.1212, 0], ["Ba", "4a", 0, 0.1236, 0.3668], ["Cu", "4a", 0, 0.4373, 0.2625], ["Hf", "4a", 0, 0.1962, 0.6768], ["Se", "4a", 0, 0.0483, 0.6671], ["Se", "4a", 0, 0.3005, 0.0391], ["Se", "4a", 0, 0.3047, 0.3182], ["Se", "4a", 0, 0.3385, 0.6822], ["Se", "4a", 0, 0.4989, 0.422]], "relaxed_in": "r²SCAN+rVV10", "starting_structure": "a calculated one from the Alexandria database"}, "ground_state": {"method": "r²SCAN+rVV10", "program": "dft", "energy_above_hull_meV_per_atom": 60, "magnetic_order": "none"}, "notes_on_the_results": {"notes": ["By Löwdin's projections, Cu's d orbitals hold 9.66 electrons, and dxy + dx²−y² − (dxz + dyz)/2 − dz² is −0.13, with z along the axis of Vzz. These counts move charge from anions to cations, so they compare only between sites with like neighbours, and to about 0.03 electron. A positive imbalance makes Vzz more positive, but uneven p orbitals, which aren't counted, often outweigh it.", "At Ba1, Ba2, Hf, Se1, Se2, Se3, Se4 and Se5, a coarser mesh of k-points may change the gradient by up to a quarter, or by 0.04 × 10²¹ V/m² where it is small.", "Where the asymmetry is near 1, Vzz's sign and axis say little."]}, "run_times": {"this_property": ["r²SCAN+rVV10 single point with electric field gradients, 2 runs (18 atoms): 52 s (432 k-points) and 55 s (180 k-points) on 16 vCPUs (AMD EPYC).", "r²SCAN+rVV10 single point (18 atoms, 180 k-points): 65 s on 16 vCPUs (AMD EPYC).", "Together these used 46 vCPU-minutes."]}}